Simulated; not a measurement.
{"formula": "YbPO4", "space_group": "I4_1/amd", "property": "a calculation that gave no result", "of": "the optical frequencies, with the atoms that move in each", "method": {"name": "lattice dynamics at Γ, starting from the crystal as relaxed in rVV10", "program": "VASP 6.6.1", "in_general": "The harmonic frequencies at the zone centre of the primitive cell are calculated in the ground state's own method and magnetic order, for a metal or an insulator. They leave out the longitudinal shift, anharmonicity and the rest of the zone, so they can't show that a crystal is stable. Against 15 or more crystals' measurements, r²SCAN's and HSE06's highest frequency was typically 2 or 3% off, more if soft. Our DFT code gives the force constants, or VASP the forces on displaced atoms, from which our own scripts take them. The scripts impose the crystal's symmetry and the acoustic sum rule, and find the modes."}, "notes": ["Its times may leave out other runs that it had begun."], "structure": {"origin_choice": 2, "cell": {"a": 6.907, "c": 6.083}, "sites": [["Yb", "4a", 0, 0.75, 0.125], ["P", "4b", 0, 0.25, 0.375], ["O", "16h", 0, 0.0739, 0.2146]], "relaxed_in": "rVV10", "starting_structure": "a measured one from the Crystallography Open Database"}, "notes_on_the_results": {"notes": ["The electrons did not reach self-consistency in VASP."]}, "run_times": {"this_calculation": ["VASP, rVV10 forces in one displaced cell for Γ phonons (12 atoms, 576 k-points, spin-polarised): 36 min on 16 vCPUs (AMD EPYC).", "VASP, rVV10 forces in one displaced cell for Γ phonons, with its SCF unconverged (12 atoms, 576 k-points, spin-polarised): 79 min on 16 vCPUs (AMD EPYC).", "Together these used 31 vCPU-hours."]}}